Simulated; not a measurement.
{"formula": "SrWO4", "space_group": "I4_1/a", "property": "barrier to an ion's migration", "of": {"ion": "Sr", "charge": 2, "mechanism": "interstitial", "path": "the easiest that leads in all three directions"}, "method": {"name": "r²SCAN in a supercell, on paths from nudged elastic bands in the learned potential PET-MAD", "program": "The DFT code, with UPET 0.3.1 and ASE 3.30 for the paths", "known_error": "For insulators' own interstitials we have compared only four barriers with measurements, and plain r²SCAN was 0.2 to 0.4 eV too low for F in three fluorites, and 0.06 for Ag in AgBr; the highest of those barriers is about 1.0 eV."}, "notes": ["The barrier is the least energy, above the lowest form of one isolated interstitial, at which the hops that were found join into one network in three directions. The energy to make the interstitial, its binding to other defects, and zero-point motion are left out.", "The supercell has 96 atoms and repeats every 10.9 Å, with the crystal's lattice held. The interstitial is made by adding Sr²⁺, against a uniform background charge, so no polaron goes with it.", "The potential's own values and the hops' lengths come from structures that the learned potential PET-MAD relaxed and DFT didn't. The potential was trained on r²SCAN, and has no notion of charge.", "The ions may move in turn, so at the saddle the one that moves farthest needn't be in the bottleneck.", "Within one search, any second potential only recalculates the energies, with no atom moved, and its figures aren't given here.", "Fixed settings of the search for hops, unless a run says otherwise: BFGS relaxes the defect's forms to 0.015 eV/Å or for 150 steps, whichever comes first. A band starts with 5 to 9 images between its ends, and has springs of 1 eV/Å² and the improved tangent. FIRE moves it to 0.3 eV/Å or for 25 steps, and then, with its top image climbing and looser limits for the others, to 0.04 eV/Å or for 80 steps. A band that passes a resting place is split there. A top image that hasn't settled is then moved on its own, by BFGS. A hop is given up if its ends relax to other places, if over 0.12 eV/Å is left on its top image, or if an atom jumps over 2.2 Å between images. In a larger cell BFGS relaxes each form and saddle to 0.01 eV/Å or for 110 steps, with a saddle kept from moving along its band. Any band still running 120 minutes into the search is stopped, and so is any relaxation at 180 minutes.", "Fixed settings of DFT's correction of a hop: it takes up to 10 quasi-Newton steps, which start from the potential's force constants and move no atom over 0.2 Å. They end once the next is predicted to change the energy by under 0.02 eV, or 0.06 after the last that is allowed, and that change is added. A saddle whose first forces reach 0.15 eV/Å (rms) is also tested by a step off it, if any step is left.", "The values leave out spin–orbit coupling.", "The remaining notes are on the crystal's structure and ground state.", "In a wide-gap oxide of Ti, V, Nb, Ta, Mo or W, the gap in r²SCAN is typically 0 to 15% below the measured edge of absorption, by our tests."], "caution": "Some of these results are doubtful; see the notes after them.", "values": {"barrier_in_all_three_directions_eV": 1.47, "hops_calculated_in_DFT": [{"between": "two like interstitial sites", "atoms_move_by_Å": [2.72, 2.71], "saddle_above_the_lowest_form_eV": 0.45}, {"between": "two like interstitial sites", "length_Å": 3.84, "direction": "along ⟨110⟩", "saddle_above_the_lowest_form_eV": 1.46}, {"between": "two like interstitial sites", "atoms_move_by_Å": [2.71, 2.71], "saddle_above_the_lowest_form_eV": 1.47}, {"between": "two like interstitial sites", "atoms_move_by_Å": [3.05, 2.71], "saddle_above_the_lowest_form_eV": 1.47}, {"between": "two like interstitial sites", "length_Å": 4.03, "direction": "along ⟨201⟩", "saddle_above_the_lowest_form_eV": 1.48}, {"between": "two like interstitial sites", "length_Å": 4.13, "direction": "along ⟨201⟩", "saddle_above_the_lowest_form_eV": 1.52}, {"between": "two like interstitial sites", "atoms_move_by_Å": [4.82, 3.05], "saddle_above_the_lowest_form_eV": 1.53}, {"between": "two like interstitial sites", "atoms_move_by_Å": [3.05, 2.71], "saddle_above_the_lowest_form_eV": 1.53}, {"between": "two like interstitial sites", "atoms_move_by_Å": [3.05, 3.05], "saddle_above_the_lowest_form_eV": 1.61}, {"between": "two like interstitial sites", "length_Å": 3.94, "direction": "along ⟨201⟩", "saddle_above_the_lowest_form_eV": 2.44}], "neighbours_of_the_ion_that_moves_farthest": {"at_the_limiting_saddle": "4 O at 2.23 to 2.57 Å, 2 more O at 2.87 to 2.96 Å and 2 W at 3.10 to 3.42 Å", "nearest_other_atom_there": "Sr at 2.83 Å", "nearest_O_when_it_is_on_its_lattice_site": "8 at 2.58 to 2.62 Å"}, "by_the_learned_potential_alone": {"barrier_in_all_three_directions_without_size_correction_eV": null, "energies_along_the_limiting_hop_without_size_correction_eV": [0.0, 0.2, 0.43, 0.26, 0.1, 0.22, 0.27, 0.87, 1.4, 0.54, 0.0], "limiting_hop_bows_by_Å": 2.3}}, "structure": {"origin_choice": 2, "cell": {"a": 5.431, "c": 11.93}, "sites": [["Sr", "4a", 0, 0.25, 0.125], ["W", "4b", 0, 0.25, 0.625], ["O", "16f", 0.1411, 0.015, 0.7076]], "relaxed_in": "r²SCAN", "starting_structure": "a calculated one from the Materials Project"}, "ground_state": {"method": "r²SCAN", "program": "dft", "energy_above_hull_meV_per_atom": 0, "magnetic_order": "none"}, "notes_on_the_results": {"notes": ["As the potential relaxes it in this supercell, without DFT, the interstitial is at (0.50, 0.25, 0.12), with 6 O at 2.32 to 2.47 Å, 2 more O at 3.04 Å and 3 W at 3.13 to 3.18 Å.", "The path passes a resting place that DFT didn't calculate, and that the potential, on a structure that it alone relaxed, puts within 0.10 eV of the lowest form. If DFT had it lower than that form, the barrier would be higher by the difference. As the potential relaxes it, the path of the 1.47 eV hop bows 2.3 Å, so there may be other ways between its ends, which weren't followed.", "The barrier isn't corrected for the strain between the defect and its periodic copies, which is often worth 0.1 eV. The potential's correction, from a cell of 192 atoms (14.2 Å), wasn't applied, since its energies, on structures that it relaxed and DFT didn't, shift there against each other by up to 1.66 eV, which is more than strain would explain, so the cell's size may matter more than usual.", "In the potential, and before any correction for the cell's size, the limiting hop has a resting place on the way, 1.30 eV below the saddle.", "On the potential's interstitial and saddle, r²SCAN found forces of 0.08 eV/Å (rms). Relaxing them in r²SCAN moved atoms by up to 0.06 Å. That took 1 step for the interstitial and 1 step for the saddle.", "The easiest path, which crosses the crystal along a, or along a like direction in a separate row, takes 0.45 eV, by a calculation that rests partly on structures which only the potential relaxed.", "The potential's own barrier has no value, since the top of a hop that may decide the barrier changes from 1.42 to 0.10 eV between supercells of 96 and 192 atoms. Taken as they stand, its energies give 1.40 eV in this supercell.", "The search follows a limited number of forms and hops, and can miss a lower path. Of 16 candidate hops, 14 were followed to a saddle, and 4 of those proved to be several hops in a row."]}, "run_times": {"this_property": ["The learned potential PET-MAD, relaxations and nudged elastic bands for an interstitial's hops (97 atoms, at least 14 paths, minima and saddles relaxed again with 193 atoms): 1.7 h on 16 vCPUs (Intel Xeon).", "The learned potential PET-MAD, finite-difference Hessian to precondition DFT's steps, 11 runs (97 atoms): 1.7 to 2.3 min each on 4 vCPUs (Intel Xeon), summing to 22 min.", "r²SCAN single point, 22 runs (97 atoms, 1 k-point, charged cell): 29 to 40 s each on 4 vCPUs (AMD EPYC), summing to 12 min.", "Together these used 30 vCPU-hours."]}}